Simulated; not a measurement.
{"formula": "Nb3Zn3N", "space_group": "Fd-3m", "property": "phonon-limited electrical resistivity", "method": {"name": "An attempt at harmonic phonons and their coupling to the electrons by linear response in r²SCAN, without spin–orbit coupling, and then at the Boltzmann equation, whose result our own script scales to the converged plasma energy", "program": "dft"}, "notes": ["The DFT code relaxed the crystal again in r²SCAN, where its volume is the same. Linear response gave its harmonic phonons and their coupling to the electrons, on a mesh that stands for a supercell 12 Å wide. The electrons' smearing of 0.4 eV, with which the phonons were calculated, can hide a weak charge-density wave. For the sums over the Fermi surface, the phonons and their coupling were interpolated onto a much denser mesh."], "caution": "Some of these results are doubtful; see the notes after them.", "structure": {"origin_choice": 2, "cell": {"a": 11.621}, "sites": [["Nb", "48f", 0.4431, 0.125, 0.125], ["Zn", "16c", 0, 0, 0], ["Zn", "32e", 0.2067, 0.2067, 0.2067], ["N", "16d", 0.5, 0.5, 0.5]], "relaxed_in": "r²SCAN", "starting_structure": "a calculated one from the Materials Project"}, "values": {"resistivity_300K_microohm_cm": null}, "ground_state": {"method": "r²SCAN", "program": "dft", "energy_above_hull_meV_per_atom": 0, "magnetic_order": "none"}, "notes_on_the_results": {"notes": ["No value is given. Its Fermi surface has features that are too fine for the mesh. There were 2 runs, in which the phonons' mesh, the k-points and the Fermi surface's mesh stood for supercells of the following widths. At 12, 35 and 93 Å, the Fermi surface wasn't well resolved, and λ was 1.54. At 12, 35 and 139 Å, the same happened. No larger mesh was tried, by our limits on a calculation's memory and time.", "The run's numbers follow all the same. They may be far off.", "By the Boltzmann equation, phonons give a perfect crystal 242 μΩ cm at 300 K.", "Carriers, in r²SCAN: a plasma energy of 2.22 eV, 0.83 states per eV per atom at the Fermi level, and a root mean square speed of 0.18 × 10⁶ m/s. The density of states is averaged over much less than 0.1 eV, and a mean over that range differs from it.", "Scattering: λ = 1.54, and λ_tr = 1.51 with each collision counted by how much it turns the current. Half of λ_tr comes from phonons under 16.4 meV. The lifetime, by Drude's formula, is 4.10 fs.", "In μΩ cm, the resistivity is 1207 λ_tr over the square of the plasma energy in eV, times 0.94 for how fully 300 K excites the phonons, and times 0.70 for the rest: the current favours the states that scatter least, and the bands change within kT of the Fermi level. With only the temperature and the phonons' excitation changed, as in Ziman's formula, it rises by 0.371% per K at 300 K, and falls to 36.0 μΩ cm at 77 K, where that formula errs high. Half of the resistivity at 77 K comes from phonons under 15.3 meV.", "The mean free path, weighted by the current, is 1.10 nm. That is so short that a real crystal's resistivity would begin to saturate, below this value. A square wire 8 nm wide along an edge of the cubic cell would have 269 μΩ cm, if its walls scatter every electron diffusely. Wires in other directions may differ: in our two tests on cubic metals, they gave up to 7% more in NiAl, and about twice as much in ReO₃.", "By Drude's formula, the resistivity is scaled from the plasma energy on the Fermi surface's mesh to the converged one. The mean free path isn't scaled, and its change with the mesh isn't given. With an eighth of the points on the mesh for the Fermi surface, the resistivity comes out within 1%, and the wire's differs by under 1%. The density of states on the mesh for the Fermi surface is 17% above the converged one, so λ is probably about as much too high. The figure that is given for the states at the Fermi level is the converged one, and not the mesh's. These numbers are from the run at 12, 35 and 139 Å. At q = (0.5, 0.5, 0.5) in the reciprocal axes of the cell that is given, where a distortion would double the primitive cell, the phonons are merely interpolated, so an instability there could be missed.", "Its λ is over 1.3, and one so large is often overstated. In our test, three compounds with one got about two to four times the λ that measurements give. The resistivity rises with λ. The Fermi level lies on a narrow peak, where the density of states is 73% above its mean over about 0.2 eV either way. The smeared phonons don't feel that peak, and scattering would wash it out, so λ may be too high. Spin fluctuations are left out, and if they are strong here they would add to the resistivity."], "on_the_method": {"known_error": "In our tests it gave 0.35 to 1.6 times the measured resistivities of 37 compounds, and typically 0.85 times. Those runs had passed the checks that this one failed."}}, "run_times": {"this_property": ["r²SCAN single point, 2 runs (28 atoms): 6 s (3×3×3 k-mesh) and 18 s (6×6×6 k-mesh) on 4 vCPUs (Intel Xeon 6975P-C).", "r²SCAN relaxation (28 atoms, 5×5×5 k-mesh, 2 steps): 22 s on 4 vCPUs (Intel Xeon 6975P-C).", "r²SCAN DFPT electron–phonon coupling with its ground state, Boltzmann resistivity and Eliashberg equations, 2 runs (28 atoms, 108 k-points, 4-point q-mesh): 85 min (2,048-point fine k- and q-mesh) and 2.7 h (6,912-point fine k- and q-mesh) on 60 vCPUs (Intel Xeon).", "Together these used 247 vCPU-hours."]}}